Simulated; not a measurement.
{"formula": "Ti4Ni2Pt3", "space_group": "C2/m", "property": "plasma frequency and Fermi velocity", "method": {"name": "r²SCAN", "program": "The DFT code and BoltzTraP2 26.3.1", "known_error": "In our tests on 28 metals, its plasma frequencies missed the measured ones by 13% in the median and were mostly too high, most of all in the magnets Fe and FeSn, at 1.7 and 2.6 times the measured."}, "notes": ["BoltzTraP2 interpolated the bands from 12888 irreducible k-points. The sums over the Fermi surface are at 300 K, without spin–orbit coupling. The plasma frequency is Drude's, unscreened. All electrons are taken to have one mean free path λ, which isn't calculated. Correlations that make electrons heavier are left out.", "These are the figures of the magnetic order that is given, and can change much with that order.", "The remaining notes are on the crystal's structure and ground state.", "r²SCAN can give a metal moments that are too large, or that the real one lacks, and can choose the wrong order."], "caution": "The crystal's structure or ground state is in some doubt; see the notes after the results.", "structure": {"cell": {"a": 8.627, "b": 3.806, "c": 8.219, "beta": 105.27}, "sites": [["Ti", "4i", 0.0218, 0, 0.3351], ["Ti", "4i", 0.3307, 0, 0.1096], ["Ni", "4i", 0.3347, 0, 0.7838], ["Pt", "2a", 0, 0, 0], ["Pt", "4i", 0.3358, 0, 0.4315]], "relaxed_in": "r²SCAN", "starting_structure": "a calculated one from the Alexandria database"}, "values": {"plasma_frequency_eV": 2.69, "rms_fermi_velocity_1e5_m_per_s": 2.27, "resistivity_times_mean_free_path_1e-16_ohm_m2": 17.6, "lowest_plasma_frequency_eV": 2.27, "highest_plasma_frequency_eV": 3.06, "resistivity_times_mean_free_path_along_best_axis_1e-16_ohm_m2": 15.2, "resistivity_times_mean_free_path_along_worst_axis_1e-16_ohm_m2": 23.3}, "ground_state": {"method": "r²SCAN", "program": "dft", "energy_above_hull_meV_per_atom": 91, "magnetic_order": "antiferromagnetic", "kind_of_order_is_decided_in_this_method": false}, "notes_on_the_results": {"notes": ["The plasma frequency is 3.06 eV at 4° from [10−1], 2.68 along b and 2.27 at 7° from [101], with a root mean square of 2.69. On their own k-mesh, these sums have 0.78 states per eV and atom at the Fermi level.", "The resistivity times λ is 15.2 × 10⁻¹⁶ Ω m² along b, 16.1 at 2° from [10−1] and 23.3 at 5° from [101], with a harmonic mean of 17.6.", "The remaining notes are on the crystal's structure and ground state.", "The magnetic order is undecided, since the lowest states are too close to rank with confidence."]}, "run_times": {"this_property": ["r²SCAN single point with band energies, 66 runs (18 atoms, 384 k-points, spin-polarised): from 61 s (bands at 88 k-points) to 2.6 min (bands at 339 k-points) on 16 vCPUs, summing to 2.1 h.", "BoltzTraP2, band interpolation and Boltzmann transport, 4 runs (18 atoms, 24 bands): from 5 s (88 irreducible k-points) to 17 s (1,602 irreducible k-points) on 4 vCPUs (AMD EPYC), summing to 36 s.", "BoltzTraP2, band interpolation and Boltzmann transport, 2 runs (18 atoms, 24 bands): 55 s (4,631 irreducible k-points) and 8.9 min (12,888 irreducible k-points) on 32 vCPUs.", "Together these used 39 vCPU-hours."]}}